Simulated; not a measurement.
{"formula": "Ba3SnTeS4", "space_group": "Cmcm", "property": "point defect", "of": {"defect": "interstitial H"}, "method": {"name": "HSE06 supercell at one k-point, with the atoms held where r²SCAN+rVV10 left them after a search in PBEsol, and corrected for its size", "program": "VASP 6.6.1, with our DFT code for the band gap and the permittivities, and pydefect 0.10.1 for the correction", "known_error": "Hydrogen's levels were 0.09 eV from measured ones on average in eight semiconductors."}, "notes": ["Charges from +1 to −1 were calculated, in a supercell of 54 atoms whose images lie 9.8 Å apart. There, at one mean-value k-point, away from Γ, VASP relaxed 13 defect structures with PBEsol, and then, with r²SCAN+rVV10, the best at each charge that the defect held. A relaxation stops, often at its first step in the second functional, once it is predicted to gain under 4 meV more in the first or 8 meV in the second, and that gain is counted. One that runs out of steps may have up to 50 meV left. The size correction (after Kumagai and Oba) uses a static permittivity of 13 to 27 by axis.", "Only its likeliest places were calculated, so a lower one may have been missed. Only the nearest neighbours are listed, so longer bonds may be left out.", "The remaining notes are on the crystal's structure and ground state.", "The gap in r²SCAN+rVV10 is typically 20 to 30% too narrow, by our tests.", "With spin–orbit coupling a gap in r²SCAN+rVV10 is usually too narrow, so it needn't be nearer the real one than the gap without."], "caution": "Some of these results are doubtful; see the notes after them.", "values": {"host_band_gap_eV": 2.76, "stable_charges": [1, -1], "transition_levels": [{"charges": "+1/-1", "above_valence_band_eV": 1.63, "below_conduction_band_eV": 1.13}]}, "structure": {"cell": {"a": 6.968, "b": 16.442, "c": 9.795}, "sites": [["Ba", "4c", 0, 0.0498, 0.25], ["Ba", "8f", 0, 0.3456, 0.0164], ["Sn", "4c", 0, 0.8162, 0.25], ["Te", "4c", 0, 0.504, 0.25], ["S", "8f", 0, 0.1068, 0.5475], ["S", "8g", 0.2264, 0.2313, 0.25]], "relaxed_in": "r²SCAN+rVV10", "starting_structure": "a calculated one from the Open Quantum Materials Database"}, "ground_state": {"method": "r²SCAN+rVV10", "program": "our DFT code", "energy_above_hull_meV_per_atom": 10, "magnetic_order": "none"}, "notes_on_the_results": {"notes": ["VASP then ran HSE06 on four of the defect's structures and on the perfect cell, with the atoms held. Those are the states that were stable in r²SCAN or might become so, and the hybrid hasn't tested any other charge. The valence-band top is the perfect cell's highest level, moved by r²SCAN's step from its k-point to the true top, and the gap of 2.8 eV is HSE06's by our DFT code. These values leave out spin–orbit coupling, which narrows the ground state's gap by 0.13 eV.", "As the Fermi level rises through the gap, the defect's charge goes from +1 to −1. (+1/−1) lies 1.63 eV above the valence-band top and 1.13 eV below the conduction-band bottom. It takes more than one electron at once (negative U), and there the charge 0 lies 0.52 eV higher.", "Counting from the valence-band top, the study from r²SCAN+rVV10's energies, in the same gap, has (+1/−1) at 1.54 eV.", "At a charge of +1, it has 1 S at 1.48 Å. At a charge of −1, it has 1 Sn at 1.82 Å and 2 Ba at 2.70 Å.", "HSE06 often makes so wide a gap too narrow, by a few tenths of an eV or, in the widest, by over 2 eV, so levels may lie further from one edge or both than is given, and one just inside the true gap may be missed."]}, "run_times": {"this_property": ["Our DFT code, r²SCAN single point, 2 runs (18 atoms): 21 s (72 k-points) and 22 s (24 k-points) on 4 vCPUs (AMD EPYC).", "Our DFT code, r²SCAN single point with band energies (18 atoms, 24 k-points, bands at 49 k-points): 18 s on 16 vCPUs (AMD EPYC).", "Our DFT code, r²SCAN single point with band energies (18 atoms, 24 k-points, bands at 8 k-points): 21 s on 4 vCPUs (AMD EPYC).", "Our DFT code, HSE06 single point (18 atoms, 32 k-points): 1.9 min on 32 vCPUs (Intel Xeon).", "Our DFT code, r²SCAN single point with band energies (18 atoms, 45 k-points, bands at 4 k-points): 22 s on 4 vCPUs (Intel Xeon).", "Our DFT code, r²SCAN DFPT Γ-point phonons, permittivity and Born charges with their ground state (18 atoms, 36 k-points, further k-points of its own for the field's response): 56 s on 16 vCPUs (AMD EPYC).", "Our DFT code, r²SCAN DFPT Γ-point phonons with their ground state (18 atoms, 120 k-points): 73 s on 16 vCPUs (AMD EPYC).", "pydefect, finite-size charge corrections, 22 runs: 2 to 4 s each on 4 vCPUs, summing to 65 s.", "Its runs, timed or not, include those on the perfect crystal, and the semilocal search for the defect's structures."]}}